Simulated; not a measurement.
{"material": "amorphous Zr₀.₆Al₀.₄O₁.₈ on 4H-SiC", "family": "amorphous insulators on GaN and silicon carbide", "design": {"channel": "4H-SiC", "host": "Zr", "guest": "Al", "share": 0.4, "nitrogen": 0}, "what": "band alignment of amorphous Zr₀.₆Al₀.₄O₁.₈ on 4H-SiC(0001)", "method": "The line-up is the mean of 10 stacks in r²SCAN, and the insulator's edges are the median of 6 vibrating cells in dielectric-dependent PBE0. All were quenched with the learned potential PET-MAD. The channel's edges are HSE06's, with spin–orbit coupling. The code is our DFT code, but for the channel's lattice and spin–orbit shift and the permittivity, which are VASP's. The interfaces are abrupt, with no interlayer. A stack has a gap if r²SCAN gives it over 0.3 eV at its one k-point. The others are averaged in, and the barriers are unsound if they are the majority. The optical permittivity is from r²SCAN in VASP.", "check_against_measurements": {"summary": "Barriers for holes were compared with 18 photoemission values from three groups, mostly of simple oxides on GaN. A change of insulator within one group's values was 0.63 eV off, against 1.03 eV for predicting no change, but among the metal oxides alone it was hardly better than predicting no change. Barriers for electrons failed the same check (1.6 eV off, no better than no change), and oxynitrides, the interface's own dipole and the other properties are unchecked.", "properties": {"barrier for holes": {"bar": "missed, with an error in a change of 0.63 eV, where 0.5 was allowed and predicting no change gives 1.03", "least_change_taken_as_resolved": "0.65 eV"}}, "failed": {"barrier for electrons": "an error in a change of 1.63 eV, against a bar of 0.50 and 1.60 for predicting no change"}}, "known_limit": "Against 12 measured cases on GaN and SiC, ten of this method's conduction edges were within about 0.8 eV, as often high as low. MgO's was about 3 eV too low, and that of an oxide of Al and Ti 1.5 eV too high. So a change in the barrier for electrons between insulators was no better than predicting none.", "caveats": ["By our own rule, a cell is partly crystallised if its cations' strongest Bragg peak is over half a perfect crystal's. Glassy ones have 0.15 to 0.4 of it, and some lie between.", "The hybrid's gaps of these glasses can miss those of real films by about 2 eV either way. Silica's is 9.9 eV against a measured 8.9 (Afanas'ev and Stesmans, 2000), and MgO's barriers on GaN are 2.3 eV for holes and 0.1 for electrons, against a measured 1.2 and 2.8 (Supardan and colleagues, 2019)."], "percent_of_stacks_with_a_gap": 100.0, "channel_gap_ev": 3.137, "values": {"electron_barrier_ev": 0.502, "hole_barrier_ev": 2.44, "insulator_gap_ev": 6.079, "density_g_cm3": 4.509, "optical_permittivity": 3.832}, "standard_errors_of_sampling": {"electron_barrier_ev": 0.104, "hole_barrier_ev": 0.079, "insulator_gap_ev": 0.079, "density_g_cm3": 0.056, "optical_permittivity": 0.043}, "partly_crystallised_but_counted_with_the_rest": {"stacks": "0 of 10", "cells_of_the_glass": "0 of 6"}, "definitions": "The barrier for holes is the channel's valence edge less the insulator's, and that for electrons is the insulator's conduction edge less the channel's. By our own rule, the glass's valence edge passes over one filled level for every 20 anions, which in oxides usually puts it 0.2 to 0.7 eV under the highest, and with nitrogen can put it further. Its conduction edge passes over up to as many empty levels that are spread over fewer than ten atoms.", "run_times": ["r²SCAN and HSE06 on the channel's crystal in our DFT code (8 atoms): 8 s on 16 vCPUs (Intel Xeon).", "melt, quench and vibrations of the glass with PET-MAD, 6 runs (112 atoms): 2,454 to 3,212 s each on 4 vCPUs (AMD EPYC).", "r²SCAN relaxation of the glass in our DFT code, 6 runs (112 atoms): 98 to 473 s each on 16 vCPUs (AMD EPYC, Intel Xeon).", "levels of the glass in our DFT code, once with HSE06 and twice with dielectric-dependent PBE0, 6 runs (112 atoms): 279 to 484 s each on 16 vCPUs (AMD EPYC, Intel Xeon).", "melt and quench of the insulator on the channel with PET-MAD, 10 runs (278 atoms): 1,175 to 3,281 s each on 16 vCPUs (AMD EPYC, Intel Xeon).", "r²SCAN relaxation of the stack in our DFT code, 10 runs (374 atoms): 157 to 358 s each on 16 vCPUs (AMD EPYC, Intel Xeon)."]}